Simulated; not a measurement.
{"formula": "BP", "space_group": "F-43m", "property": "a dopant's or impurity's charge states, levels and formation energy", "of": {"defect": "Ca on B's site"}, "series": ["Guests on B's site in BP (F-43m)", "Ca on B's site in different crystals"], "results": {"r²SCAN": {"method": {"name": "r²SCAN supercell at one k-point, searched from several starting structures in PBEsol, corrected for its size, and set against HSE06's band edges, with the energies of the states that are stable or nearly so from a larger supercell of 128 atoms at four k-points", "program": "VASP 6.6.1 for the supercells and the alignment of the band edges, and our DFT code for the host's permittivities, gap in HSE06 and competing phases, with our own scripts for the search, the relaxations and the size correction", "known_error": "As it's run here, 23 levels of single acceptors were 0.20 eV from measured ones on average, or 48% of their mean depth, and mostly too deep. It gave no value for 1 more, which may be the harder ones. The tests of the method as it's run here weren't blind: the calculation, and our rules for which values count, were refined after results on those cases had been seen, though nothing was fitted to them. With earlier builds and no larger supercell, a blind test missed our pass mark on 15 acceptors, whose depths were 0.20 eV from measured ones on average (75% of the mean depth), and mostly too large. Formation energies were checked only for 8 interstitial 3d metals in Si, and were 0.43 eV (16%) from measured ones on average, and mostly too low.", "formation_energies": "They are VASP's, all lowered by 0.09 eV, which is our DFT code's difference from it on single points at a charge of 0, each with its own elements. That is because VASP's PAW files here are lighter."}, "values": {"host_band_gap_in_HSE06_eV": 1.96, "stable_charges": [0, -1], "further_charges_may_be_stable": true, "transition_levels": [{"charges": "0/-1", "above_valence_band_eV": 1.17, "below_conduction_band_eV": 0.79}], "formation_energy_with_fermi_level_at_valence_band_top_eV": {"0": 7.81, "-1": 8.97}, "formation_energy_with_fermi_level_in_mid_gap_eV": 7.81, "growth_for_these_energies": {"favours_the_defect": "most", "chemical_potentials_from_elements_at_0_K_eV": {"Ca": -1.84, "B": -0.26}, "in_equilibrium_with": ["solid CaP from the Materials Project"]}, "unpaired_electrons": {"0": 1, "-1": 0}, "capture_of_a_carrier": {"check_of_the_relaxation_energy": {"method": "r²SCAN in VASP, on its own structures, corrected for each cell's size", "in_the_first_supercell_at_one_k_point_eV": 0.15, "in_128_atoms_with_four_k_points_eV": 0.07, "note": "If the defect's level is nearly degenerate, those four can hide a real Jahn–Teller distortion, and that cell's value may itself be too low."}, "doubt": "In r²SCAN a larger supercell with four k-points makes the relaxation energy 53% lower. If the defect's level is nearly degenerate, those four can hide a real Jahn–Teller distortion, and that cell's value may itself be too low. Neither cell's value is known to be right. This capture's own is the first cell's, so it and the distance, Huang–Rhys factor, barrier and emission that go with it can't be trusted. The zero-phonon line doesn't depend on it.", "charge_before": -1, "captures": "hole", "zero_phonon_line_eV": 1.17, "relaxation_energy_eV": 0.15, "mean_phonon_energy_meV": 53, "huang_rhys_factor": null, "classical_barrier_to_nonradiative_capture_eV": null, "emission_peak_if_radiative_eV": null, "emission_width_at_300_K_eV": null}}, "bader_charges": {"method": "Bader's partition of r²SCAN's density in our DFT code, on VASP's structures and spins, in units of e. They are usually much smaller than formal charges.", "by_the_cell's_charge": {"+1": {"guest": 1.23, "atom_that_it_replaces": 0.68, "nearest_neighbours": [{"element": "B", "count": 4, "mean_charge": 0.55, "in_the_perfect_crystal": 0.68}, {"element": "P", "count": 4, "mean_charge": -0.84, "in_the_perfect_crystal": -0.68}]}, "0": {"guest": 1.23, "atom_that_it_replaces": 0.68, "nearest_neighbours": [{"element": "B", "count": 4, "mean_charge": 0.55, "in_the_perfect_crystal": 0.68}, {"element": "P", "count": 4, "mean_charge": -0.84, "in_the_perfect_crystal": -0.68}]}, "−1": {"guest": 1.24, "atom_that_it_replaces": 0.68, "nearest_neighbours": [{"element": "B", "count": 4, "mean_charge": 0.53, "in_the_perfect_crystal": 0.68}, {"element": "P", "count": 4, "mean_charge": -0.84, "in_the_perfect_crystal": -0.68}]}}}, "second_code": {"method": "Our DFT code repeated the stable states in r²SCAN as single points on VASP's structures and spins, with its own PAW files and its own energies of the elements. It then searched each for a lower electronic state, with the spin free and the atoms held. The structures, the band edges, any change in a larger supercell and any hydrogen-like estimate are taken from the first calculation, so those aren't checked.", "levels_above_valence_band": {"(0/−1)": {"VASP_eV": 1.17, "dft_eV": 1.14, "difference_as_percent_of_the_gap": -1.2}}, "formation_energy_from_the_elements_in_mid_gap": {"VASP_eV": 6.32, "dft_eV": 6.23, "difference_as_percent": -1.4}, "search_by_charge": {"+1": "It found no state more than 0.05 eV lower.", "0": "It found no state more than 0.05 eV lower.", "−1": "It found no state more than 0.05 eV lower."}}, "g0w0": {"method": "Our DFT code ran G₀W₀ from r²SCAN, without spin–orbit coupling, on the host's own cell, with a k-mesh of 5×5×5, and on the defect's closed shells, with the supercell's 54 sites and one k-point. A closed shell's quasiparticle gives the level with the atoms held, and our own code corrects that for the cell's size, taking its charge as a point. VASP's energy of the relaxation that follows is added where an electron leaves, and subtracted where one arrives. A level that takes several electrons at once is the mean of its steps. These levels weren't converged in the cell's size or checked against measurements, and a d or f level can depend strongly on the functional from which G₀W₀ starts.", "host's_gap_eV": 2.15, "levels": {"(0/−1)": {"r²SCAN's_level_as_percent_of_HSE06's_gap": 60, "G₀W₀'s_level_above_its_valence_band_eV": 1.24, "as_percent_of_its_gap": 57, "steps": [{"from_charge": -1, "to_charge": 0, "G₀W₀'s_level_with_the_atoms_held_eV": 1.47, "r²SCAN's_relaxation_energy_eV": 0.15, "change_in_a_larger_supercell_eV": -0.38}]}}}}, "HSE06": {"method": {"name": "HSE06 supercell at one k-point, with the atoms relaxed from where r²SCAN left them after a search in PBEsol, and corrected for its size, with r²SCAN's changes of energy in a larger supercell of 128 atoms at four k-points", "program": "Our DFT code, after the semilocal runs in VASP 6.6.1, with our own scripts for the search, the relaxations and the size correction", "known_error": "As it's run here, 22 levels of single acceptors were 0.12 eV from measured ones on average, or 29% of their mean depth. It gave no value for 2 more, which may be the harder ones. The tests of the method as it's run here weren't blind: the calculation, and our rules for which values count, were refined after results on those cases had been seen, though nothing was fitted to them."}, "values": {"host_band_gap_eV": 1.96, "stable_charges": null, "transition_levels": [{"charges": "+1/0", "above_valence_band_eV": null, "below_conduction_band_eV": null}, {"charges": "0/-1", "above_valence_band_eV": 1.04, "below_conduction_band_eV": 0.92}], "capture_of_a_carrier": {"check_of_the_relaxation_energy": {"method": "r²SCAN in VASP, on its own structures, corrected for each cell's size", "in_the_first_supercell_at_one_k_point_eV": 0.15, "in_128_atoms_with_four_k_points_eV": 0.07, "note": "If the defect's level is nearly degenerate, those four can hide a real Jahn–Teller distortion, and that cell's value may itself be too low."}, "doubt": "In r²SCAN a larger supercell with four k-points makes the relaxation energy 53% lower. If the defect's level is nearly degenerate, those four can hide a real Jahn–Teller distortion, and that cell's value may itself be too low. Neither cell's value is known to be right. This capture's own is the first cell's, so it and the distance, Huang–Rhys factor, barrier and emission that go with it can't be trusted. The zero-phonon line doesn't depend on it.", "charge_before": -1, "captures": "hole", "zero_phonon_line_eV": 1.04, "relaxation_energy_eV": 0.16, "mean_phonon_energy_meV": 53, "huang_rhys_factor": null, "classical_barrier_to_nonradiative_capture_eV": null, "emission_peak_if_radiative_eV": null, "emission_width_at_300_K_eV": null}}}, "DD-RSH-CAM": {"method": {"name": "DD-RSH-CAM supercell at one k-point, with the atoms relaxed from where r²SCAN left them after a search in PBEsol, and corrected for its size, with r²SCAN's changes of energy in a larger supercell of 128 atoms at four k-points", "program": "Our DFT code, after the semilocal runs in VASP 6.6.1, with our own scripts for the search, the relaxations and the size correction", "known_error": "As it's run here, 20 levels of single acceptors were 0.53 eV from measured ones on average, or 122% of their mean depth, and mostly too deep. We count that as a miss. It gave no value for 4 more, which may be the harder ones. The tests of the method as it's run here weren't blind: the calculation, and our rules for which values count, were refined after results on those cases had been seen, though nothing was fitted to them."}, "values": {"host_band_gap_eV": 1.95, "stable_charges": null, "transition_levels": [{"charges": "+1/0", "above_valence_band_eV": null, "below_conduction_band_eV": null}, {"charges": "0/-1", "above_valence_band_eV": 1.05, "below_conduction_band_eV": 0.91}], "capture_of_a_carrier": {"check_of_the_relaxation_energy": {"method": "r²SCAN in VASP, on its own structures, corrected for each cell's size", "in_the_first_supercell_at_one_k_point_eV": 0.15, "in_128_atoms_with_four_k_points_eV": 0.07, "note": "If the defect's level is nearly degenerate, those four can hide a real Jahn–Teller distortion, and that cell's value may itself be too low."}, "doubt": "In r²SCAN a larger supercell with four k-points makes the relaxation energy 53% lower. If the defect's level is nearly degenerate, those four can hide a real Jahn–Teller distortion, and that cell's value may itself be too low. Neither cell's value is known to be right. This capture's own is the first cell's, so it and the distance, Huang–Rhys factor, barrier and emission that go with it can't be trusted. The zero-phonon line doesn't depend on it.", "charge_before": -1, "captures": "hole", "zero_phonon_line_eV": 1.05, "relaxation_energy_eV": 0.16, "mean_phonon_energy_meV": 54, "huang_rhys_factor": null, "classical_barrier_to_nonradiative_capture_eV": null, "emission_peak_if_radiative_eV": null, "emission_width_at_300_K_eV": null}}}}, "agreement": "This defect has no settled list of stable charges in HSE06 or DD-RSH-CAM, so the functionals aren't compared on those, or on whether it has donor or acceptor levels. The one level that can be compared is (0/−1): r²SCAN, HSE06 and DD-RSH-CAM put it 60%, 53% and 54% of the way up their gaps, and differ by 7% of the gap. Levels that aren't settled in HSE06 and DD-RSH-CAM are left out of this comparison, and may differ more. These results aren't independent: the hybrids start from r²SCAN's structures and spins, or from each other's, and try no other charge, and r²SCAN takes HSE06's band edges.", "formation_energy_from_the_elements_in_mid_gap": {"about": "The guest comes from its element at 0 K, and any atom that it replaces returns to its own, so no compound limits their chemical potentials. The Fermi level is in the middle of HSE06's gap, and each method has its own lowest charge there. The elements have r²SCAN's structures and magnetic orders in each method, but for weak moments and moves worth under 0.05 eV, and any change that r²SCAN found in a larger supercell is added in each. Unless it's noted otherwise, the r²SCAN and rev-vdW-DF2 values are VASP's, shifted by our DFT code's difference from it on single points in r²SCAN. The HSE06 value comes from the same code and supercells as its levels, with no dispersion forces. The rev-vdW-DF2 value comes from single points in VASP on r²SCAN's structures and spins, at each charge within 0.5 eV of the lowest in r²SCAN. HSE06's and rev-vdW-DF2's formation energies haven't been checked against measurements.", "r²SCAN": {"program": "VASP, shifted towards our DFT code", "charge": 0, "energy_eV": 6.23}, "HSE06": {"no_value": "It isn't settled in this method."}, "rev-vdW-DF2": {"program": "VASP, shifted towards our DFT code", "charge": 0, "energy_eV": 5.85}, "agreement": {"on_the_sign": "they agree", "spread_eV": 0.38, "spread_as_percent_of_the_mean_size": 6}}, "explaining_quantities": {"about": "These are for the first supercell, and the charges that came out stable, except those whose energy is only an estimate. Each functional relaxes from the last one's structure, and stops once it's predicted to gain under 8 meV more (16 in r²SCAN, after its first step), so distances may be a few hundredths of an Å off its own minimum, or still the last one's. One k-point can split bonds that should be equal, by as much as 6% for a soft centre in a narrow gap, and so a splitting of that size doesn't show a real distortion. A guest's move off its site may be false too. Orbitals are Kohn–Sham ones at the supercell's one k-point, which misses the band edges, and count from that functional's own valence-band top with no correction for the cell's charge, so they aren't transition levels. The nearest atoms needn't all be bonded.", "host_band_edges_on_r²SCAN's_structure_with_the_mean_potentials_aligned": {"r²SCAN": {"valence_band_top_eV": 0.0, "conduction_band_bottom_eV": 1.44}, "HSE06": {"valence_band_top_eV": -0.38, "conduction_band_bottom_eV": 1.58}}, "host_static_permittivity_in_r²SCAN_principal_values": [8.8, 8.8, 8.8], "r²SCAN": {"moments_and_shares": "within VASP's atomic spheres", "nearest_atoms_of_the_replaced_atom_Å": {"P": [1.96, 1.96, 1.97, 1.97]}, "by_charge": {"+1": {"is_settled": false, "nearest_atoms_Å": {"P": [2.37, 2.38, 2.59, 2.59, 2.95, 2.95], "B": [2.74, 2.74, 2.74, 2.75]}, "guest_off_its_site_Å": 0.85, "largest_move_of_a_host_atom_Å": 0.76, "the_cell's_moment_μB": 0, "highest_filled_orbital": {"eV": -0.09, "percent_on_the_guest": 12}, "lowest_empty_orbital": {"eV": 0.96, "percent_on_the_guest": 6}}, "0": {"nearest_atoms_Å": {"P": [2.4, 2.41, 2.59, 2.59, 2.99, 2.99], "B": [2.75, 2.75, 2.75, 2.76]}, "guest_off_its_site_Å": 0.84, "largest_move_of_a_host_atom_Å": 0.8, "the_cell's_moment_μB": 1, "moment_on_the_guest_μB": 0.01, "highest_filled_orbital": {"eV": 0.55, "percent_on_the_guest": 4}, "lowest_empty_orbital": {"eV": 1.19, "percent_on_the_guest": 6}}, "-1": {"nearest_atoms_Å": {"P": [2.45, 2.45, 2.59, 2.6, 3.01, 3.02], "B": [2.75, 2.75, 2.76, 2.76]}, "guest_off_its_site_Å": 0.84, "largest_move_of_a_host_atom_Å": 0.86, "the_cell's_moment_μB": 0, "highest_filled_orbital": {"eV": 0.81, "percent_on_the_guest": 4}, "lowest_empty_orbital": {"eV": 2.09, "percent_on_the_guest": 1}}}}, "HSE06": {"moments_and_shares": "Hirshfeld's and Voronoi's, in our DFT code", "nearest_atoms_of_the_replaced_atom_Å": {"P": [1.96, 1.96, 1.97, 1.97]}, "by_charge": {"+1": {"is_settled": false, "nearest_atoms_Å": {"P": [2.38, 2.39, 2.6, 2.6, 2.93, 2.93], "B": [2.73, 2.74, 2.74, 2.74]}, "guest_off_its_site_Å": 0.87, "largest_move_of_a_host_atom_Å": 0.78, "the_cell's_moment_μB": 0, "highest_filled_orbital": {"eV": -0.07, "percent_on_the_guest": 9}, "lowest_empty_orbital": {"eV": 1.5, "percent_on_the_guest": 3}}, "0": {"is_settled": false, "no_atom_moved_in_this_functional": true, "nearest_atoms_Å": {"P": [2.4, 2.41, 2.59, 2.59, 2.99, 2.99], "B": [2.75, 2.75, 2.75, 2.76]}, "guest_off_its_site_Å": 0.84, "largest_move_of_a_host_atom_Å": 0.8, "the_cell's_moment_μB": 1, "moment_on_the_guest_μB": 0.02, "highest_filled_orbital": {"eV": 0.65, "percent_on_the_guest": 3}, "lowest_empty_orbital": {"eV": 1.65, "percent_on_the_guest": 4}}, "-1": {"is_settled": false, "nearest_atoms_Å": {"P": [2.45, 2.45, 2.58, 2.59, 3.01, 3.01], "B": [2.75, 2.75, 2.76, 2.76]}, "guest_off_its_site_Å": 0.84, "largest_move_of_a_host_atom_Å": 0.86, "the_cell's_moment_μB": 0, "highest_filled_orbital": {"eV": 0.85, "percent_on_the_guest": 3}, "lowest_empty_orbital": {"eV": 2.65, "percent_on_the_guest": 1}}}}, "DD-RSH-CAM": {"moments_and_shares": "Hirshfeld's and Voronoi's, in our DFT code", "nearest_atoms_of_the_replaced_atom_Å": {"P": [1.96, 1.96, 1.97, 1.97]}, "by_charge": {"+1": {"is_settled": false, "nearest_atoms_Å": {"P": [2.38, 2.39, 2.6, 2.6, 2.92, 2.92], "B": [2.72, 2.73, 2.73, 2.73]}, "guest_off_its_site_Å": 0.88, "largest_move_of_a_host_atom_Å": 0.78, "the_cell's_moment_μB": 0, "highest_filled_orbital": {"eV": -0.07, "percent_on_the_guest": 9}, "lowest_empty_orbital": {"eV": 1.56, "percent_on_the_guest": 3}}, "0": {"is_settled": false, "nearest_atoms_Å": {"P": [2.41, 2.42, 2.6, 2.6, 2.97, 2.97], "B": [2.74, 2.74, 2.75, 2.75]}, "guest_off_its_site_Å": 0.86, "largest_move_of_a_host_atom_Å": 0.81, "the_cell's_moment_μB": 1, "moment_on_the_guest_μB": 0.02, "highest_filled_orbital": {"eV": 0.6, "percent_on_the_guest": 3}, "lowest_empty_orbital": {"eV": 1.68, "percent_on_the_guest": 3}}, "-1": {"is_settled": false, "nearest_atoms_Å": {"P": [2.45, 2.46, 2.59, 2.59, 3.0, 3.0], "B": [2.75, 2.75, 2.75, 2.76]}, "guest_off_its_site_Å": 0.85, "largest_move_of_a_host_atom_Å": 0.87, "the_cell's_moment_μB": 0, "highest_filled_orbital": {"eV": 0.8, "percent_on_the_guest": 3}, "lowest_empty_orbital": {"eV": 2.63, "percent_on_the_guest": 1}}}}}, "structure": {"host": {"relaxed_in": "r²SCAN", "relaxed_by": "our DFT code", "cell": {"a": 4.536}, "sites": [["B", "4a", 0, 0, 0], ["P", "4c", 0.25, 0.25, 0.25]], "starting_structure": "a measured one from the Crystallography Open Database"}, "defect_in_r²SCAN": {"supercell_vectors_Å": [[-6.804, 0.0, 6.804], [0.0, 6.804, 6.804], [-6.804, 6.804, 0.0]], "the_16_nearest_atoms_from_the_guest_by_charge_Å": {"+1, not settled": [["P", 1.63, 1.63, 0.56], ["P", -1.63, -1.64, 0.55], ["P", -1.16, 1.15, -2.02], ["P", 1.15, -1.16, -2.01], ["B", 0.04, 2.34, 1.43], ["B", 2.34, 0.03, 1.43], ["B", -2.34, -0.04, 1.43], ["B", -0.04, -2.35, 1.43], ["P", -1.11, 1.1, 2.5], ["P", 1.11, -1.11, 2.5], ["B", -2.26, 2.26, -0.87], ["B", 2.26, -2.27, -0.87], ["B", 2.32, 2.31, -1.02], ["B", -2.32, -2.32, -1.02], ["P", -1.12, 3.4, 0.25], ["P", -3.41, 1.12, 0.25]], "0": [["P", 1.64, 1.64, 0.64], ["P", -1.64, -1.64, 0.64], ["P", 1.16, -1.15, -2.01], ["P", -1.16, 1.15, -2.01], ["B", 2.33, 0.01, 1.46], ["B", -2.33, -0.01, 1.46], ["B", 0.01, 2.33, 1.46], ["B", -0.01, -2.34, 1.46], ["P", -1.12, 1.12, 2.53], ["P", 1.12, -1.12, 2.53], ["B", -2.27, 2.27, -0.86], ["B", 2.27, -2.27, -0.86], ["B", 2.3, 2.3, -0.97], ["B", -2.31, -2.31, -0.97], ["P", -1.13, 3.4, 0.27], ["P", 3.4, -1.13, 0.27]], "-1": [["P", 1.66, 1.65, 0.72], ["P", -1.65, -1.66, 0.71], ["P", -1.16, 1.15, -2.02], ["P", 1.16, -1.16, -2.01], ["B", -0.01, 2.32, 1.48], ["B", -2.32, 0.0, 1.48], ["B", 2.33, -0.02, 1.48], ["B", 0.01, -2.34, 1.48], ["P", -1.13, 1.12, 2.55], ["P", 1.13, -1.14, 2.55], ["B", -2.27, 2.26, -0.87], ["B", 2.27, -2.28, -0.87], ["B", 2.29, 2.29, -0.95], ["B", -2.29, -2.31, -0.95], ["P", -1.13, 3.39, 0.28], ["P", -3.4, 1.12, 0.28]]}}}, "notes": {"on all the methods": ["Charges from +3 to −1 were calculated, in a supercell of 54 atoms whose images lie 9.6 Å apart. There, at one mean-value k-point, away from Γ, VASP relaxed 60 defect structures with PBEsol, and then, with r²SCAN, the best at each charge that the defect held. A relaxation stops, often at its first step in the second functional, once it is predicted to gain under 4 meV more in the first or 8 meV in the second (16 after its first step), and that gain is counted. One that runs out of steps may have up to 50 meV left. The size correction (after Kumagai and Oba) uses a static permittivity of 8.8. Of the structures in PBEsol, 40 began from random distortions, at charges of +2, +1, 0 and −1. Where PBEsol left other forms near the best there, the lowest few were relaxed in r²SCAN too. Last, one in PBEsol began from the best structure of a nearby charge. That stage found no clearly lower state that is counted.", "This Ca has no valence electron left to give once the defect's charge is −1, so at +1 the further holes are on the host's atoms.", "At a charge of 0 the larger supercell changed the energy by far more than is usual, so the two cells may have relaxed to different structures, and the energies and levels there are less sure. The capture's numbers may then be far off, since its energy includes that change, and its relaxation is the first cell's.", "Only the nearest neighbours are listed, so longer bonds may be left out.", "Every value leaves out spin–orbit coupling, which in r²SCAN hardly changes the host's gap.", "The host was relaxed with its symmetry kept. On a coarser k-mesh that both codes took, VASP's gap with the supercell's PAW files differs from our DFT code's in HSE06 by −0.009 eV (−0.5%), and in DD-RSH-CAM by +0.012 eV (+0.6%).", "DD-RSH-CAM's share of exact exchange comes from the electronic permittivity in r²SCAN, and wasn't made self-consistent. Fitted to the screening in the random-phase approximation on r²SCAN's bands, its inverse range is 1.42 Å⁻¹.", "The search can still miss a lower structure. In 91 settled defects of a random sample, twelve further random starting structures at each charge that they held lowered the least energy at some Fermi level by over 0.1 eV in 11, in r²SCAN's first supercell. The median of those falls was 0.4 eV (17% of the gap), and the largest 1.9 eV. Counting unstable charges too, 27 of 424 states fell by over 0.1 eV. This record's values include no such further random structures.", "To scale any error here, 0.1 eV is 5.1% of this crystal's gap in HSE06. The tests and other runs of ours that the methods' notes cite mostly used earlier builds of the programs."], "on r²SCAN": ["Aligned by the mean electrostatic potential, HSE06's valence-band top lies 0.38 eV below r²SCAN's, and its conduction-band bottom 0.14 eV above r²SCAN's, whose gap is 1.44 eV with the supercell's settings. Unless it is said below, a deep level stays put while those edges move, so its depth changes by that edge's shift.", "With r²SCAN, VASP also relaxed the states that are stable or nearly so in a larger supercell, of 128 atoms whose images lie 12.8 Å apart, and corrected them likewise. That changed their energies by +0.53 eV at 0 and +0.15 eV at −1. In that cell they and the perfect crystal were last relaxed with four k-points in place of one, which by itself changed their energies by up to 0.12 eV. One more state was run in that cell, but at a charge of +1, a carrier that was held in the first cell didn't stay localised there by our test, which can be too strict, so its energy is less sure. One more state was run in that cell, but at a charge of +2, a carrier that was held in the first cell didn't stay localised there by our test, which can be too strict, so its energy is less sure. The results include those changes, while the structures and the relaxation that follows a capture are the first cell's. Any other charge takes the change of the nearest one that was repeated. Counting from the valence-band top, the first cell alone gave (+1/0) at 0.92 eV; (0/−1) at 1.54 eV. Not all of that is settled. A still larger cell might move (0/−1) and the formation energy by up to as much again, either way.", "At a charge of −1, it has 4 P at 2.45 to 2.60 Å and 4 B at 2.76 Å, where B had 4 P at 1.96 Å, and lies 0.8 Å off the site, and 2 P atoms have moved 0.9 Å away from the defect's site, and two P have formed a bond of 2.51 Å. At a charge of 0, with one unpaired electron and 68% of the atoms' spin on two P and two B, it has 4 P at 2.40 to 2.59 Å and 4 B at 2.75 Å, where B had 4 P at 1.96 Å, and lies 0.8 Å off the site, and 2 P atoms have moved 0.8 Å away from the defect's site, and two P have formed a bond of 2.52 Å. At a charge of +1, it has 4 P at 2.37 to 2.59 Å and 4 B at 2.74 Å, where B had 4 P at 1.96 Å, and lies 0.9 Å off the site, and 2 P atoms have moved 0.8 Å away from the defect's site, and two P have formed a bond of 2.50 Å.", "At a charge of −1 the defect can capture a hole from the valence-band top, which frees 1.17 eV. The atoms then move, by 0.9 amu^½ Å in mass-weighted distance, and give 0.15 eV to phonons. By the forces that set off that motion, the phonons' mean energy is 53 meV. Any error in HSE06's gap passes into these energies. In our tests of an earlier version of this method in GaN, emission peaks were 0.15 to 0.9 eV too low, or 4 to 26% of its gap. In r²SCAN a larger supercell with four k-points makes the relaxation energy 53% lower. If the defect's level is nearly degenerate, those four can hide a real Jahn–Teller distortion, and that cell's value may itself be too low. Neither cell's value is known to be right. This capture's own is the first cell's, so it and the distance, Huang–Rhys factor, barrier and emission that go with it can't be trusted. The zero-phonon line doesn't depend on it.", "At a charge of +1 the larger supercell gave no usable energy for its lowest state, so that charge's energy and levels aren't settled. Whether a charge more positive than 0 is stable isn't known, since that turns on an energy that this method can't give.", "These numbers aren't settled, and are only for information. With the Fermi level at the valence-band top, the formation energy came out at 8.61 eV at a charge of +3, 7.13 eV at +2 and 6.89 eV at +1. Counted from the valence-band top, the runs put the level (+1/0) at 0.92 eV.", "The supercell's shape and volume were held, and the strain around this Ca reaches its images, so the formation energies may be too high or too low.", "The chemical potentials rest on energies at 0 K in r²SCAN, by our DFT code, of the elements, the host and any competing phases, each relaxed within its symmetry and searched for lower magnetic states in small cells. Those phases were picked from lists of known and predicted crystals by earlier calculations and learned potentials' estimates, so one may have been missed. Unmeasured cells that seem to be only the host with a little of the guest weren't counted.", "The formation energy depends only on the difference between the two chemical potentials, and other pairs may give the same."], "on HSE06": ["Our DFT code then relaxed the perfect cell and five of the defect's structures in HSE06, on the same lattice. The perfect cell's atoms hardly moved. The valence-band top is the perfect cell's highest level, moved by HSE06's step from its k-point to the true top, and the gap of 2.0 eV is HSE06's by our DFT code.", "The study in r²SCAN has these doubts. At a charge of +1 the larger supercell gave no usable energy for its lowest state, so that charge's energy and levels aren't settled. Whether a charge more positive than 0 is stable isn't known, since that turns on an energy that this method can't give. The hybrid started only from its structures, so a level beside a charge of +1 isn't settled here either.", "At each structure's end our DFT code searched for a lower electronic state, with the net spin free. The atoms were held in that search, so it can miss a state that is lower only once they have moved. For the states that count it found none more than 0.03 eV lower.", "With r²SCAN, VASP also relaxed the states that are stable or nearly so in a larger supercell, of 128 atoms whose images lie 12.8 Å apart, and corrected them likewise. That changed their energies by +0.53 eV at 0 and +0.15 eV at −1. In that cell they and the perfect crystal were last relaxed with four k-points in place of one, which by itself changed their energies by up to 0.12 eV. One more state was run in that cell, but at a charge of +1, a carrier that was held in the first cell didn't stay localised there by our test, which can be too strict, so its energy is less sure. One more state was run in that cell, but at a charge of +2, a carrier that was held in the first cell didn't stay localised there by our test, which can be too strict, so its energy is less sure. HSE06 wasn't run in that cell, and its energies at those charges are given the same changes. A still larger cell might move a level by up to as much again, either way. Any other charge takes the change of the nearest one that was repeated.", "As the Fermi level rises through the gap, the defect's charge seems to go from +1 to 0, then −1. (+1/0) isn't settled, and came out 0.86 eV above the valence-band top and 1.10 eV below the conduction-band bottom. (0/−1) lies 1.04 eV above the valence-band top and 0.92 eV below the conduction-band bottom.", "Counting from the valence-band top, the study from r²SCAN's energies, in the same gap, has (+1/0) at 0.92 eV; (0/−1) at 1.17 eV. Not all of that study's levels are settled.", "At a charge of −1, it has 4 P at 2.45 to 2.59 Å and 4 B at 2.76 Å, where B had 4 P at 1.96 Å, and lies 0.8 Å off the site, and 2 P atoms have moved 0.9 Å away from the defect's site, and two P have formed a bond of 2.52 Å. At a charge of 0, with one unpaired electron and 56% of the atoms' spin on three P and two B, it has 4 P at 2.40 to 2.59 Å and 4 B at 2.75 Å, where B had 4 P at 1.96 Å, and lies 0.8 Å off the site, and 2 P atoms have moved 0.8 Å away from the defect's site, and two P have formed a bond of 2.52 Å. At a charge of +1, it has 4 P at 2.38 to 2.60 Å and 4 B at 2.73 Å, where B had 4 P at 1.96 Å, and lies 0.9 Å off the site, and 2 P atoms have moved 0.8 Å away from the defect's site, and two P have formed a bond of 2.49 Å.", "The defect's own relaxation in HSE06 gained 0.01 eV at +3, 0.00 eV at +2, 0.00 eV at +1, 0.00 eV at 0 and 0.01 eV at −1.", "At a charge of −1 the defect can capture a hole from the valence-band top, which frees 1.04 eV. The atoms then move, by 1.0 amu^½ Å in mass-weighted distance, and give 0.16 eV to phonons. By the forces that set off that motion, the phonons' mean energy is 53 meV. Any error in HSE06's gap passes into these energies. This hybrid's light, as it's calculated here, wasn't checked against measurement. In r²SCAN a larger supercell with four k-points makes the relaxation energy 53% lower. If the defect's level is nearly degenerate, those four can hide a real Jahn–Teller distortion, and that cell's value may itself be too low. Neither cell's value is known to be right. This capture's own is the first cell's, so it and the distance, Huang–Rhys factor, barrier and emission that go with it can't be trusted. The zero-phonon line doesn't depend on it."], "on DD-RSH-CAM": ["Our DFT code then relaxed the perfect cell and five of the defect's structures in DD-RSH-CAM, on the same lattice. The perfect cell's atoms hardly moved. The valence-band top is the perfect cell's highest level, moved by DD-RSH-CAM's step from its k-point to the true top, and the gap of 2.0 eV is DD-RSH-CAM's by our DFT code. DD-RSH-CAM's share of exact exchange falls from 100% at short range to 11% at long range, which is the inverse of the crystal's electronic permittivity, and is half way between at 0.3 Å.", "The study in r²SCAN has these doubts. At a charge of +1 the larger supercell gave no usable energy for its lowest state, so that charge's energy and levels aren't settled. Whether a charge more positive than 0 is stable isn't known, since that turns on an energy that this method can't give. The hybrid started only from its structures, so a level beside a charge of +1 isn't settled here either.", "At each structure's end our DFT code searched for a lower electronic state, with the net spin free. The atoms were held in that search, so it can miss a state that is lower only once they have moved. For the states that count it found none more than 0.03 eV lower.", "With r²SCAN, VASP also relaxed the states that are stable or nearly so in a larger supercell, of 128 atoms whose images lie 12.8 Å apart, and corrected them likewise. That changed their energies by +0.53 eV at 0 and +0.15 eV at −1. In that cell they and the perfect crystal were last relaxed with four k-points in place of one, which by itself changed their energies by up to 0.12 eV. One more state was run in that cell, but at a charge of +1, a carrier that was held in the first cell didn't stay localised there by our test, which can be too strict, so its energy is less sure. One more state was run in that cell, but at a charge of +2, a carrier that was held in the first cell didn't stay localised there by our test, which can be too strict, so its energy is less sure. DD-RSH-CAM wasn't run in that cell, and its energies at those charges are given the same changes. A still larger cell might move a level by up to as much again, either way. Any other charge takes the change of the nearest one that was repeated.", "As the Fermi level rises through the gap, the defect's charge seems to go from +1 to 0, then −1. (+1/0) isn't settled, and came out 0.89 eV above the valence-band top and 1.06 eV below the conduction-band bottom. (0/−1) lies 1.05 eV above the valence-band top and 0.91 eV below the conduction-band bottom.", "Counting from the valence-band top, the study from r²SCAN's energies, in HSE06's gap of 2.0 eV, has (+1/0) at 0.92 eV; (0/−1) at 1.17 eV. That puts (+1/0) 1.04 eV and (0/−1) 0.79 eV below HSE06's conduction-band bottom. Not all of that study's levels are settled.", "At a charge of −1, it has 4 P at 2.45 to 2.59 Å and 4 B at 2.75 Å, where B had 4 P at 1.96 Å, and lies 0.9 Å off the site, and 2 P atoms have moved 0.9 Å away from the defect's site, and two P have formed a bond of 2.51 Å. At a charge of 0, with one unpaired electron and 55% of the atoms' spin on three P and two B, it has 4 P at 2.41 to 2.60 Å and 4 B at 2.74 Å, where B had 4 P at 1.96 Å, and lies 0.9 Å off the site, and 2 P atoms have moved 0.8 Å away from the defect's site, and two P have formed a bond of 2.51 Å. At a charge of +1, it has 4 P at 2.38 to 2.60 Å and 4 B at 2.73 Å, where B had 4 P at 1.96 Å, and lies 0.9 Å off the site, and 2 P atoms have moved 0.8 Å away from the defect's site, and two P have formed a bond of 2.49 Å.", "The defect's own relaxation in DD-RSH-CAM gained 0.01 eV at +3, 0.01 eV at +2, 0.01 eV at +1, 0.00 eV at 0 and 0.01 eV at −1.", "At a charge of −1 the defect can capture a hole from the valence-band top, which frees 1.05 eV. The atoms then move, by 0.9 amu^½ Å in mass-weighted distance, and give 0.16 eV to phonons. By the forces that set off that motion, the phonons' mean energy is 54 meV. Any error in DD-RSH-CAM's gap passes into these energies. This hybrid's light, as it's calculated here, wasn't checked against measurement. In r²SCAN a larger supercell with four k-points makes the relaxation energy 53% lower. If the defect's level is nearly degenerate, those four can hide a real Jahn–Teller distortion, and that cell's value may itself be too low. Neither cell's value is known to be right. This capture's own is the first cell's, so it and the distance, Huang–Rhys factor, barrier and emission that go with it can't be trusted. The zero-phonon line doesn't depend on it."]}, "run_times": ["HSE06 single point, with a search for lower states, in our DFT code, 2 runs (54 atoms): 39 to 61 s each on 8 vCPUs (AMD EPYC, Intel Xeon).", "HSE06 relaxation, with a search for lower states, in our DFT code, 6 runs (54 atoms): 28 to 187 s each on 8 vCPUs (AMD EPYC, Intel Xeon).", "HSE06 band edges of the host in our DFT code (2 atoms): 4 s on 16 vCPUs (AMD EPYC).", "DD-RSH-CAM single point, with a search for lower states, in our DFT code, 2 runs (54 atoms): 41 to 71 s each on 8 vCPUs (AMD EPYC, Intel Xeon).", "DD-RSH-CAM relaxation, with a search for lower states, in our DFT code, 6 runs (54 atoms): 19 to 182 s each on 8 vCPUs (AMD EPYC, Intel Xeon).", "DD-RSH-CAM band edges of the host in our DFT code (2 atoms): 5 s on 16 vCPUs (AMD EPYC).", "HSE06 single point of a reference in our DFT code, 2 runs (1 to 12 atoms): 12 to 18 s each on 8 vCPUs (AMD EPYC).", "r²SCAN single point, with a search for lower states, in our DFT code, 4 runs (54 atoms): 16 to 57 s each on 8 vCPUs (AMD EPYC, Intel Xeon).", "r²SCAN single point of a reference in our DFT code, 2 runs (1 to 12 atoms): 3 s each on 8 vCPUs (AMD EPYC).", "G₀W₀ of the host in our DFT code (2 atoms): 12 s on 16 vCPUs (Intel Xeon).", "G₀W₀ of a doped supercell in our DFT code, 2 runs (54 atoms): 14 to 22 s each on 16 vCPUs (AMD EPYC, Intel Xeon)."]}